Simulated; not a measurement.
{"series": "Ions by the loss of Cl from BClX2, in the gas", "what_changes": "the ligand X", "about": "These values are gathered from the members' own records, and the series may have further members that aren't given here. A pair of members is compared in the methods that have both. The methods disagree on it if two put it in opposite orders, each by more than any stated margin, and it's otherwise too close to tell if one is within that margin. Signs are counted likewise. A percentage is null where the mean size is within the margin. Agreement between methods doesn't show that they're right.", "quantities": [{"quantity": "the threshold at 0 K of dissociative attachment, with the electron on what is lost, in eV", "methods_and_checks": ["A threshold is the least energy that an electron has to bring for the parts at rest, with no barrier or resonance calculated, and a negative one means that the step gives out energy. Single points in PySCF, in a triple-zeta basis with diffuse functions (quadruple zeta for CCSD(T)), on ωB97X-D3(BJ) structures, with a shared spin–orbit shift and, unless the value is vertical, zero-point energy. A member may never have been made. Each ion has the lowest form that any start reached. Other isomers weren't searched for, and may lie lower. Thresholds of attachment aren't checked against measurements."], "members": [{"member": "e⁻ + BMe2Cl → BMe2 + Cl⁻ (X = Me)", "ωB97M-V": 1.84, "PBE0-D3(BJ)": 1.76, "r²SCAN-D4": 1.65, "B2GP-PLYP-D3(BJ)": 1.77, "CCSD(T)": 1.81}, {"member": "e⁻ + BEt2Cl → BEt2 + Cl⁻ (X = Et)", "ωB97M-V": 1.86, "PBE0-D3(BJ)": 1.77, "r²SCAN-D4": 1.67, "B2GP-PLYP-D3(BJ)": 1.79, "CCSD(T)": 1.83}, {"member": "e⁻ + BF2Cl → BF2 + Cl⁻ (X = F)", "ωB97M-V": 1.73, "PBE0-D3(BJ)": 1.64, "r²SCAN-D4": 1.55, "B2GP-PLYP-D3(BJ)": 1.63, "CCSD(T)": 1.69}, {"member": "e⁻ + BClBr2 → BBr2 + Cl⁻ (X = Br)", "ωB97M-V": 1.54, "PBE0-D3(BJ)": 1.45, "r²SCAN-D4": 1.32, "B2GP-PLYP-D3(BJ)": 1.46, "CCSD(T)": 1.46}, {"member": "e⁻ + BClI2 → BI2 + Cl⁻ (X = I)", "ωB97M-V": 1.47, "PBE0-D3(BJ)": 1.37, "r²SCAN-D4": 1.23, "B2GP-PLYP-D3(BJ)": 1.38, "CCSD(T)": 1.35}, {"member": "e⁻ + BCl(NH2)2 → B(NH2)2 + Cl⁻ (X = NH2, amido)", "ωB97M-V": 1.81, "PBE0-D3(BJ)": 1.7, "r²SCAN-D4": 1.59, "B2GP-PLYP-D3(BJ)": 1.73, "CCSD(T)": 1.76}, {"member": "e⁻ + BCl(NMe2)2 → B(NMe2)2 + Cl⁻ (X = NMe2, dimethylamido)", "ωB97M-V": 1.74, "PBE0-D3(BJ)": 1.61, "r²SCAN-D4": 1.5, "B2GP-PLYP-D3(BJ)": 1.65, "CCSD(T)": 1.68}, {"member": "e⁻ + BCl(OH)2 → B(OH)2 + Cl⁻ (X = OH, hydroxo)", "ωB97M-V": 1.71, "PBE0-D3(BJ)": 1.63, "r²SCAN-D4": 1.53, "B2GP-PLYP-D3(BJ)": 1.62, "CCSD(T)": 1.67}], "agreement": {"margin": 0.05, "all methods": {"on_each_member's_sign": {"agree": 8, "disagree": 0}, "on_each_pair's_order": {"agree": 21, "disagree": 0, "too_close_to_tell": 7}}, "PBE0-D3(BJ) against ωB97M-V": {"on_each_member's_sign": {"agree": 8, "disagree": 0}, "on_each_pair's_order": {"agree": 22, "disagree": 0, "too_close_to_tell": 6}, "mean_difference": -0.0963, "mean_absolute_difference_as_percent_of_the_mean_size": 5.6, "mean_absolute_difference_in_changes_between_members_as_percent_of_their_mean_size": 11.7}, "r²SCAN-D4 against ωB97M-V": {"on_each_member's_sign": {"agree": 8, "disagree": 0}, "on_each_pair's_order": {"agree": 21, "disagree": 0, "too_close_to_tell": 7}, "mean_difference": -0.208, "mean_absolute_difference_as_percent_of_the_mean_size": 12.1, "mean_absolute_difference_in_changes_between_members_as_percent_of_their_mean_size": 18.5}, "B2GP-PLYP-D3(BJ) against ωB97M-V": {"on_each_member's_sign": {"agree": 8, "disagree": 0}, "on_each_pair's_order": {"agree": 22, "disagree": 0, "too_close_to_tell": 6}, "mean_difference": -0.0838, "mean_absolute_difference_as_percent_of_the_mean_size": 4.9, "mean_absolute_difference_in_changes_between_members_as_percent_of_their_mean_size": 7.7}, "CCSD(T) against ωB97M-V": {"on_each_member's_sign": {"agree": 8, "disagree": 0}, "on_each_pair's_order": {"agree": 22, "disagree": 0, "too_close_to_tell": 6}, "mean_difference": -0.0563, "mean_absolute_difference_as_percent_of_the_mean_size": 3.3, "mean_absolute_difference_in_changes_between_members_as_percent_of_their_mean_size": 20.9}}}, {"quantity": "the threshold at 0 K of dissociative ionisation, in eV", "methods_and_checks": ["A threshold is the least energy that an electron has to bring for the parts at rest, with no barrier or resonance calculated, and a negative one means that the step gives out energy. Single points in PySCF, in a triple-zeta basis with diffuse functions (quadruple zeta for CCSD(T)), on ωB97X-D3(BJ) structures, with a shared spin–orbit shift and, unless the value is vertical, zero-point energy. A member may never have been made. Each ion has the lowest form that any start reached. Other isomers weren't searched for, and may lie lower. The check that follows covers only the members that are marked as within it. On 16 measured thresholds of dissociative ionisation (of halomethanes, three hydrides and three carbonyls), ωB97M-V is off by a mean of 0.25 eV (2.1%), which passes the limit of 3% that was set beforehand, as do its trends."], "members": [{"member": "e⁻ + BMe2Cl → BMe2⁺ + Cl + 2 e⁻ (X = Me)", "ωB97M-V": 11.29, "PBE0-D3(BJ)": 11.35, "r²SCAN-D4": 11.33, "B2GP-PLYP-D3(BJ)": 11.28, "CCSD(T)": 11.4}, {"member": "e⁻ + BEt2Cl → BEt2⁺ + Cl + 2 e⁻ (X = Et)", "ωB97M-V": 11.18, "PBE0-D3(BJ)": 11.21, "r²SCAN-D4": 11.21, "B2GP-PLYP-D3(BJ)": 11.13, "CCSD(T)": 11.28}, {"member": "e⁻ + BClBr2 → BBr2⁺ + Cl + 2 e⁻ (X = Br)", "ωB97M-V": 12.14, "PBE0-D3(BJ)": 12.18, "r²SCAN-D4": 12.14, "B2GP-PLYP-D3(BJ)": 12.03, "CCSD(T)": 12.11}, {"member": "e⁻ + BClI2 → BI2⁺ + Cl + 2 e⁻ (X = I)", "ωB97M-V": 11.79, "PBE0-D3(BJ)": 11.78, "r²SCAN-D4": 11.71, "B2GP-PLYP-D3(BJ)": 11.61, "CCSD(T)": 11.67}, {"member": "e⁻ + BCl(NH2)2 → B(NH2)2⁺ + Cl + 2 e⁻ (X = NH2, amido)", "ωB97M-V": 11.04, "PBE0-D3(BJ)": 11.11, "r²SCAN-D4": 11.12, "B2GP-PLYP-D3(BJ)": 11.01, "CCSD(T)": 11.11}, {"member": "e⁻ + BCl(NMe2)2 → B(NMe2)2⁺ + Cl + 2 e⁻ (X = NMe2, dimethylamido)", "ωB97M-V": 10.13, "PBE0-D3(BJ)": 10.15, "r²SCAN-D4": 10.17, "B2GP-PLYP-D3(BJ)": 10.0, "CCSD(T)": 10.14}, {"member": "e⁻ + BCl(OH)2 → B(OH)2⁺ + Cl + 2 e⁻ (X = OH, hydroxo)", "ωB97M-V": 11.93, "PBE0-D3(BJ)": 12.0, "r²SCAN-D4": 12.02, "B2GP-PLYP-D3(BJ)": 11.88, "CCSD(T)": 12.0}], "agreement": {"margin": 0.05, "all methods": {"on_each_member's_sign": {"agree": 7, "disagree": 0}, "on_each_pair's_order": {"agree": 21, "disagree": 0}}, "PBE0-D3(BJ) against ωB97M-V": {"on_each_member's_sign": {"agree": 7, "disagree": 0}, "on_each_pair's_order": {"agree": 21, "disagree": 0}, "mean_difference": 0.04, "mean_absolute_difference_as_percent_of_the_mean_size": 0.4, "mean_absolute_difference_in_changes_between_members_as_percent_of_their_mean_size": 4.4}, "r²SCAN-D4 against ωB97M-V": {"on_each_member's_sign": {"agree": 7, "disagree": 0}, "on_each_pair's_order": {"agree": 21, "disagree": 0}, "mean_difference": 0.0286, "mean_absolute_difference_as_percent_of_the_mean_size": 0.5, "mean_absolute_difference_in_changes_between_members_as_percent_of_their_mean_size": 8.1}, "B2GP-PLYP-D3(BJ) against ωB97M-V": {"on_each_member's_sign": {"agree": 7, "disagree": 0}, "on_each_pair's_order": {"agree": 21, "disagree": 0}, "mean_difference": -0.08, "mean_absolute_difference_as_percent_of_the_mean_size": 0.7, "mean_absolute_difference_in_changes_between_members_as_percent_of_their_mean_size": 9.1}, "CCSD(T) against ωB97M-V": {"on_each_member's_sign": {"agree": 7, "disagree": 0}, "on_each_pair's_order": {"agree": 21, "disagree": 0}, "mean_difference": 0.03, "mean_absolute_difference_as_percent_of_the_mean_size": 0.6, "mean_absolute_difference_in_changes_between_members_as_percent_of_their_mean_size": 12.0}}}, {"quantity": "the threshold at 0 K of dissociative attachment, with the electron on what remains, in eV", "methods_and_checks": ["A threshold is the least energy that an electron has to bring for the parts at rest, with no barrier or resonance calculated, and a negative one means that the step gives out energy. Single points in PySCF, in a triple-zeta basis with diffuse functions (quadruple zeta for CCSD(T)), on ωB97X-D3(BJ) structures, with a shared spin–orbit shift and, unless the value is vertical, zero-point energy. A member may never have been made. Each ion has the lowest form that any start reached. Other isomers weren't searched for, and may lie lower. Thresholds of attachment aren't checked against measurements."], "members": [{"member": "e⁻ + BMe2Cl → BMe2⁻ + Cl (X = Me)", "ωB97M-V": 5.37, "PBE0-D3(BJ)": 5.39, "r²SCAN-D4": 5.37, "B2GP-PLYP-D3(BJ)": 5.33, "CCSD(T)": 5.17}, {"member": "e⁻ + BEt2Cl → BEt2⁻ + Cl (X = Et)", "ωB97M-V": 5.17, "PBE0-D3(BJ)": 5.18, "r²SCAN-D4": 5.17, "B2GP-PLYP-D3(BJ)": 5.12, "CCSD(T)": 4.98}, {"member": "e⁻ + BClBr2 → BBr2⁻ + Cl (X = Br)", "ωB97M-V": 3.43, "PBE0-D3(BJ)": 3.52, "r²SCAN-D4": 3.5, "B2GP-PLYP-D3(BJ)": 3.47, "CCSD(T)": 3.27}, {"member": "e⁻ + BClI2 → BI2⁻ + Cl (X = I)", "ωB97M-V": 3.1, "PBE0-D3(BJ)": 3.17, "r²SCAN-D4": 3.13, "B2GP-PLYP-D3(BJ)": 3.14, "CCSD(T)": 2.91}, {"member": "e⁻ + BCl(NH2)2 → B(NH2)2⁻ + Cl (X = NH2, amido)", "ωB97M-V": 5.34, "PBE0-D3(BJ)": 5.32, "r²SCAN-D4": 5.29, "B2GP-PLYP-D3(BJ)": 5.26, "CCSD(T)": 5.13}, {"member": "e⁻ + BCl(NMe2)2 → B(NMe2)2⁻ + Cl (X = NMe2, dimethylamido)", "ωB97M-V": 5.33, "PBE0-D3(BJ)": 5.36, "r²SCAN-D4": 5.3, "B2GP-PLYP-D3(BJ)": 5.33, "CCSD(T)": 5.2}, {"member": "e⁻ + BCl(OH)2 → B(OH)2⁻ + Cl (X = OH, hydroxo)", "ωB97M-V": 4.73, "PBE0-D3(BJ)": 4.81, "r²SCAN-D4": 4.83, "B2GP-PLYP-D3(BJ)": 4.73, "CCSD(T)": 4.63}], "agreement": {"margin": 0.05, "all methods": {"on_each_member's_sign": {"agree": 7, "disagree": 0}, "on_each_pair's_order": {"agree": 18, "disagree": 0, "too_close_to_tell": 3}}, "PBE0-D3(BJ) against ωB97M-V": {"on_each_member's_sign": {"agree": 7, "disagree": 0}, "on_each_pair's_order": {"agree": 18, "disagree": 0, "too_close_to_tell": 3}, "mean_difference": 0.04, "mean_absolute_difference_as_percent_of_the_mean_size": 1.0, "mean_absolute_difference_in_changes_between_members_as_percent_of_their_mean_size": 4.6}, "r²SCAN-D4 against ωB97M-V": {"on_each_member's_sign": {"agree": 7, "disagree": 0}, "on_each_pair's_order": {"agree": 18, "disagree": 0, "too_close_to_tell": 3}, "mean_difference": 0.0171, "mean_absolute_difference_as_percent_of_the_mean_size": 0.9, "mean_absolute_difference_in_changes_between_members_as_percent_of_their_mean_size": 6.1}, "B2GP-PLYP-D3(BJ) against ωB97M-V": {"on_each_member's_sign": {"agree": 7, "disagree": 0}, "on_each_pair's_order": {"agree": 18, "disagree": 0, "too_close_to_tell": 3}, "mean_difference": -0.0129, "mean_absolute_difference_as_percent_of_the_mean_size": 0.8, "mean_absolute_difference_in_changes_between_members_as_percent_of_their_mean_size": 5.2}, "CCSD(T) against ωB97M-V": {"on_each_member's_sign": {"agree": 7, "disagree": 0}, "on_each_pair's_order": {"agree": 18, "disagree": 0, "too_close_to_tell": 3}, "mean_difference": -0.169, "mean_absolute_difference_as_percent_of_the_mean_size": 3.6, "mean_absolute_difference_in_changes_between_members_as_percent_of_their_mean_size": 4.5}}}]}